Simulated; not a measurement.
{"formula": "FeNi2Pd8", "space_group": "C2/m", "property": "magnetic ground state among collinear orders", "method": {"name": "r²SCAN", "program": "dft", "known_error": "On metals of V to Ni other than oxides and halides in our tests, it told rightly whether a magnet has a net moment or is an antiferromagnet in 82 of 96, made strong magnets' net moments 14% too large on average, and gave moments to 13 of 22 that have no magnetic order. Its competing phases and elements may have used any of our builds. Put on one zero, their energies agreed within 0.13 meV per atom in nine of ten, but about one magnetic run in fifty ended in another state."}, "notes": ["The moments are spins alone, and a site's is that within a sphere whose radius is about 0.4 of its atom's shortest bond.", "A label such as Pd1 counts that element's sites, in the structure's order.", "Moments that are too large can reverse the polarisation's sign, as they do in iron.", "r²SCAN puts the magnetic metals Cr, Fe and Co too low in energy beside many of their compounds, so one that has been made can seem unstable, most of all where that element is among its competing phases.", "In our tests r²SCAN made most magnetic metals' net moments too large, a few by over half. A weak moment can be several times too large, and even a large one may not be real."], "caution": "Some of these results are doubtful; see the notes after them.", "structure": {"cell": {"a": 13.649, "b": 3.893, "c": 6.075, "beta": 106.06}, "sites": [["Fe", "2a", 0, 0, 0], ["Ni", "4i", 0.2756, 0, 0.3626], ["Pd", "4i", 0.098, 0, 0.4547], ["Pd", "4i", 0.1804, 0, 0.917], ["Pd", "4i", 0.3598, 0, 0.8075], ["Pd", "4i", 0.4538, 0, 0.2689]], "relaxed_in": "r²SCAN", "starting_structure": "a calculated one from the Alexandria database"}, "values": {"magnetic_order": "ferromagnetic", "kind_of_order_is_decided_in_this_method": true, "net_moment_μB_per_formula_unit": 7.92, "magnetisation_T": 0.6, "site_moments_μB": {"Fe": 3.56, "Ni": 1.14, "Pd1": 0.31, "Pd2": 0.32, "Pd3": 0.29, "Pd4": 0.31}, "spin_polarisation_at_fermi_level_percent": -73, "list_of_orders": [{"order": "parallel spins", "energy_meV_per_magnetic_atom": 0}, {"order": "spins opposed in none of the Fe–Fe pairs at 3.90 Å, half at 6.08 Å and none at 7.09 Å", "energy_meV_per_magnetic_atom": 31}, {"order": "spins opposed in none of the Fe–Fe pairs at 3.90 Å, all at 6.08 Å and all at 7.09 Å", "energy_meV_per_magnetic_atom": 58}, {"order": "spins opposed in none of the Fe–Fe pairs at 3.90 Å, all at 6.08 Å and none at 7.09 Å", "energy_meV_per_magnetic_atom": 59}, {"order": "spins opposed in all of the Fe–Fe pairs at 3.90 Å, all at 6.08 Å and half at 7.09 Å", "energy_meV_per_magnetic_atom": 80}]}, "ground_state": {"method": "r²SCAN", "program": "dft", "energy_above_hull_meV_per_atom": 33}, "notes_on_the_results": {"notes": ["By their coarse meshes of k-points, the list's energies can be several meV off.", "The polarisation is averaged over about 0.1 eV, and is negative since it favours the minority spin.", "This is the lowest state found from nine collinear starts. The list's distances and energies, per Fe or Ni atom, are from rougher runs with fewer k-points, on the structure relaxed from parallel spins. With the two compared states relaxed and with the full k-points, the best other state of short period (spins opposed in none of the pairs at 3.90 Å, all at 6.08 Å and none at 7.09 Å) lies 55 meV per Fe or Ni atom higher. An order that turns over less often, as with two layers up and two down, or unevenly, as with one spin in four, lies closer to parallel spins, at +31 meV per Fe or Ni atom in the rougher runs, but isn't counted as the best other state. The list leaves out further states, from +75 up."]}}